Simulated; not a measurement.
{"formula": "Hg2Ru2O7", "space_group": "Fd-3m", "property": "altermagnetism and spin splitting", "method": {"name": "r²SCAN", "program": "dft", "known_error": "Its classing of a given order agreed with a second analysis for all 137 antiferromagnets in our tests, so it is as sure as the calculated order and structure."}, "notes": ["The values leave out spin–orbit coupling.", "The remaining notes are on the crystal's structure and ground state.", "The ground state's band edges weren't searched for again with spin–orbit coupling, so its gap with that may be too wide. The ground state's two gaps alone don't show whether spin–orbit coupling has inverted the bands.", "The magnetic orders were compared without spin–orbit coupling, which is strong on Ru, and can change which is lowest.", "r²SCAN can choose the wrong magnetic order, or give one to a crystal that really has none."], "caution": "The crystal's structure or ground state is in some doubt; see the notes after the results.", "values": {"is_altermagnet": false, "largest_spin_moment_within_a_sphere_μB": 1.3, "best_other_order_less_best_altermagnet_meV_per_magnetic_atom": -16}, "structure": {"origin_choice": 2, "cell": {"a": 10.225}, "sites": [["Hg", "16c", 0, 0, 0], ["Ru", "16d", 0.5, 0.5, 0.5], ["O", "8a", 0.125, 0.125, 0.125], ["O", "48f", 0.4333, 0.125, 0.125]], "relaxed_in": "r²SCAN", "starting_structure": "a measured one from the Crystallography Open Database"}, "ground_state": {"method": "r²SCAN", "program": "dft", "energy_above_hull_meV_per_atom": 0, "magnetic_order": "antiferromagnetic"}, "notes_on_the_results": {"notes": ["In the calculated order, spins are opposed in 2/3 of the Ru–Ru pairs at 3.61 Å. The real crystal's pattern can be another.", "It isn't an altermagnet, since a translation takes one spin's atoms to the other's, which makes the two spins' bands the same at every k-point. Of the orders that were searched, the best altermagnet lies 16 meV per Ru higher. That compares the best order of each sort on the structure and k-points of the search's rougher runs, and so leaves out what each gains by relaxing. The two oppose about the same shares of the near pairs of spins, so a list of orders by those shares may show them as one.", "The remaining notes are on the crystal's structure and ground state.", "In its magnetic order, a distortion shifts atoms by up to 0.05 Å, which is averaged out in the structure that is given.", "Without a U, the gap in r²SCAN of a compound with moments on an open d shell can be several times too narrow."]}}